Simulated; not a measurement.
{"formula": "Sc4SiAsS2", "space_group": "P2/m", "property": "orbital make-up of the electronic states", "method": {"name": "r²SCAN, with Löwdin's projections of the states", "program": "our DFT code", "known_error": "In our tests on 61 crystals, our DFT code and VASP agreed within 0.05 eV on a centre and 1 point on a share nine times in ten, but another choice of orbitals often changes a share by 10 to 60% of itself, and typically moves a centre by 0.1 eV, or by 0.3 for an early metal's d and 0.7 for a metal's p."}, "notes": ["Our DFT code projects the states on free atoms' orbitals, made orthogonal by Löwdin's method, and our own script averages over energy, so counts and shares are approximate.", "A shell's centre is the mean energy of the middle 80% of its filled states, over all its element's atoms, and its marks are the means around their 10% and 90% points. Its count includes its share of the bonds, so a formally empty shell has one too.", "Energies are from the Fermi level, and states are counted down to −17 eV. A shell may have gaps between its marks, so its centre is a mean and needn't be a level. Weight in a distant band can pull a mark far out, and the centre too.", "Densities of states are of both spins, and are converged to about 5%, except beside narrow peaks and in dips. Those at the Fermi level are averaged over about 0.1 eV, so beside a steep edge they take in its tail.", "The rest of the states lies in shells that aren't named, such as most elements' outer s, or in no orbital, as between the atoms. Most metals' empty p shells aren't projected on, so their neighbours' counts and shares take in part of that weight.", "The d shell of Sc is wide enough to take in part of the neighbours' states, so its weight in the filled states and at the Fermi level can be too high."], "structure": {"cell": {"a": 6.561, "b": 3.777, "c": 6.579, "beta": 109.36}, "sites": [["Sc", "2m", 0.2465, 0, 0.7527], ["Sc", "2n", 0.2465, 0.5, 0.248], ["Si", "1a", 0, 0, 0], ["As", "1e", 0.5, 0.5, 0], ["S", "1f", 0, 0.5, 0.5], ["S", "1g", 0.5, 0, 0.5]], "relaxed_in": "r²SCAN", "starting_structure": "a calculated one from the Alexandria database"}, "values": {"filled_shells": {"Sc 3d": {"electrons_per_atom": 1.8, "centre_eV": -3.09, "lower_mark_eV": null, "upper_mark_eV": -0.7}, "Si 3p": {"electrons_per_atom": 3.4, "centre_eV": -2.08, "lower_mark_eV": -4.4, "upper_mark_eV": -1.1}, "As 4s": {"electrons_per_atom": 1.6, "centre_eV": -11.45, "lower_mark_eV": -11.7, "upper_mark_eV": -10.3}, "As 4p": {"electrons_per_atom": 4.1, "centre_eV": -3.23, "lower_mark_eV": -5.0, "upper_mark_eV": -1.9}, "S 3p": {"electrons_per_atom": 4.8, "centre_eV": -5.07, "lower_mark_eV": -6.1, "upper_mark_eV": -3.7}}, "states_at_the_fermi_level_per_eV_per_atom": 0.23, "mean_states_per_eV_per_atom_in_ranges_from_the_fermi_level": {"−1.5 to 0 eV": 0.25, "−0.3 to 0 eV": 0.21, "0 to 0.3 eV": 0.32, "0 to 1.5 eV": 0.6}, "shares_at_the_fermi_level_percent": {"Sc 3d": 80, "Si 3p": 5, "S 3p": 5, "As 4p": 3, "the rest": 6}, "states_at_the_fermi_level_per_eV_per_atom_of_its_element": {"Sc 3d": 0.38, "Si 3p": 0.1, "As 4s": 0.002, "As 4p": 0.061, "S 3p": 0.044}}, "ground_state": {"method": "r²SCAN", "program": "our DFT code", "energy_above_hull_meV_per_atom": 26, "magnetic_order": "none"}, "notes_on_the_results": {"notes": ["Part of Sc 3d lies far down, among the s bands, which pull its lower mark down to −8.0 eV, so that isn't given as a value.", "Within 1.5 eV of the Fermi level the density of states, per eV and atom and averaged over about 0.1 eV, is highest (1.18) at the upper end of that range. Within 1.5 eV of the Fermi level it is lowest (0.11) at −0.60 eV."]}, "run_times": {"this_property": ["Our DFT code, r²SCAN single point with density of states (8 atoms, 360 k-points, 2,057-point k-mesh for the density of states): 22 s on 16 vCPUs (AMD EPYC)."]}}